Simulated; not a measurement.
{"formula": "MgCd2Se2S", "space_group": "Cmc2_1", "property": "point defect", "of": {"defect": "Se on S's site"}, "method": {"name": "DD-RSH-CAM supercell at one k-point, with the atoms held where r²SCAN+rVV10 left them after a search in PBEsol, and corrected for its size", "program": "VASP 6.6.1, with our DFT code for the band gap and the permittivities, and pydefect 0.10.1 for the correction"}, "notes": ["Charges from +2 to −2 were calculated, in a supercell of 48 atoms whose images lie 10.0 Å apart. There, at one mean-value k-point, away from Γ, VASP relaxed 17 defect structures with PBEsol, and then, with r²SCAN+rVV10, the best at each charge that the defect held. A relaxation stops, often at its first step in the second functional, once it is predicted to gain under 4 meV more in the first or 8 meV in the second, and that gain is counted. One that runs out of steps may have up to 50 meV left. The size correction (after Kumagai and Oba) uses a static permittivity of 8.1 to 8.7 by axis.", "An electron that might trap itself beside it wasn't sought. Only the nearest neighbours are listed, so longer bonds may be left out.", "The remaining notes are on the crystal's structure and ground state.", "The gap in r²SCAN+rVV10 is typically 20 to 30% too narrow, by our tests."], "values": {"host_band_gap_eV": 3.13, "stable_charges": [0], "transition_levels": []}, "structure": {"cell": {"a": 12.679, "b": 7.286, "c": 6.844}, "sites": [["Mg", "4a", 0, 0.153, 0], ["Cd", "8b", 0.1608, 0.3266, 0.4818], ["Se", "8b", 0.1607, 0.327, 0.869], ["S", "4a", 0, 0.1538, 0.3571]], "relaxed_in": "r²SCAN+rVV10", "starting_structure": "a calculated one from the Alexandria database"}, "ground_state": {"method": "r²SCAN+rVV10", "program": "our DFT code", "energy_above_hull_meV_per_atom": 42, "magnetic_order": "none"}, "notes_on_the_results": {"notes": ["VASP then ran DD-RSH-CAM on two of the defect's structures and on the perfect cell, with the atoms held. Those are the states that were stable in r²SCAN or might become so, and the hybrid hasn't tested any other charge. The valence-band top is the perfect cell's highest level, moved by r²SCAN's step from its k-point to the true top, and the gap of 3.1 eV is DD-RSH-CAM's by our DFT code. DD-RSH-CAM's share of exact exchange falls from 100% at short range to 19% at long range, which is the inverse of the crystal's electronic permittivity, and is half way between at 0.4 Å.", "The defect is neutral at every Fermi level, with no level found in the gap. No positive state was found to be stable in the gap (though the crossing (+2/0) lies only 0.23 eV inside the valence band). No negative state was found to be stable in the gap.", "Counting from the valence-band top, the study from r²SCAN+rVV10's energies, in HSE06's gap of 2.5 eV, has no level in the gap.", "At a charge of 0, it has 2 Mg at 2.54 Å and 2 Cd at 2.63 Å, where S had 2 Mg at 2.44 Å and 2 Cd at 2.54 Å."], "on_the_method": {"known_error": "This sort of defect wasn't checked systematically, but donors' levels deeper than 0.1 eV were 0.4 eV from measured ones on average, and anion vacancies' 0.2 eV."}}, "run_times": {"this_property": ["Our DFT code, r²SCAN DFPT permittivity and Born charges with their ground state (12 atoms, 60 k-points, 5×5×5 k-mesh for the density and further k-points of its own for the field's response): 70 s on 16 vCPUs (AMD EPYC).", "Our DFT code, RPA@r²SCAN dielectric matrix at one q-point with its ground state (12 atoms, 4 k-points, 1,319 empty bands, 150 eV screening cutoff): 55 s on 16 vCPUs (AMD EPYC).", "Our DFT code, DD-RSH-CAM single point (12 atoms, 36 k-points): 1.8 min on 16 vCPUs (AMD EPYC).", "Our DFT code, DD-RSH-CAM's screened stand-in single point with band energies (12 atoms, 36 k-points, bands at 1 k-point): 1.8 min on 16 vCPUs (AMD EPYC).", "Our DFT code, r²SCAN single point, 2 runs (12 atoms): 14 s (36 k-points) and 30 s (120 k-points) on 4 vCPUs (AMD EPYC).", "Our DFT code, r²SCAN single point with band energies, 2 runs (12 atoms, 36 k-points): 13 s (bands at 4 k-points) and 38 s (bands at 55 k-points) on 4 vCPUs (AMD EPYC).", "Our DFT code, HSE06 single point with band energies (12 atoms, 36 k-points, bands at 1 k-point): 86 s on 16 vCPUs (AMD EPYC).", "Our DFT code, r²SCAN single point with band energies (12 atoms, 64 k-points, bands at 4 k-points): 12 s on 4 vCPUs (AMD EPYC 9R45).", "Our DFT code, r²SCAN DFPT Γ-point phonons, permittivity and Born charges with their ground state (12 atoms, 60 k-points, 5×5×5 k-mesh for the density and further k-points of its own for the field's response): 7.2 min on 4 vCPUs (Intel Xeon 6975P-C).", "pydefect, finite-size charge corrections, 18 runs: 2 to 4 s each on 4 vCPUs (AMD EPYC), summing to 51 s.", "Its runs, timed or not, include those on the perfect crystal, and the semilocal search for the defect's structures."]}}